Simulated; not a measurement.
{"formula": "LaInGe2", "space_group": "P4_2mc", "property": "relaxed structure and formation energy", "method": {"name": "r²SCAN", "program": "dft", "known_error": "On alloys and other crystals with few anions or none in our tests, it missed measured formation enthalpies by 0.05 eV per atom and volumes by 1.5% on average. Its competing phases and elements may have used any of our builds. Put on one zero, their energies agreed within 0.13 meV per atom in nine of ten, but about one magnetic run in fifty ended in another state."}, "notes": ["A learned potential took the relaxation's first steps, and DFT finished it. No distortion of lower symmetry was looked for, except any that an order of spins or orbitals brings, so the crystal may be unstable against one.", "The hull is built from a list of measured and predicted phases of these elements, in the same method. Most of those were relaxed by a learned potential and then loosely by DFT, which in a few left the potential's cell as it was.", "The states at the Fermi level are averaged over about 0.1 eV.", "A label such as Ge1 counts that element's sites, in the structure's order.", "The formation energy is relative to double hcp La, tetragonal In and diamond Ge.", "Our list of phases has no other structure of this formula, so none was compared."], "structure": {"cell": {"a": 4.293, "c": 10.624}, "sites": [["La", "2a", 0, 0, 0], ["In", "2c", 0, 0.5, 0.2316], ["Ge", "2b", 0.5, 0.5, 0.4148], ["Ge", "2c", 0, 0.5, 0.7482]], "relaxed_in": "r²SCAN", "before_relaxation": {"source": "a calculated one from the Alexandria database", "space_group": "P4_2mc", "cell": {"a": 4.374, "c": 10.232}, "sites": [["La", "2a", 0, 0, 0], ["In", "2c", 0, 0.5, 0.2357], ["Ge", "2b", 0.5, 0.5, 0.4301], ["Ge", "2c", 0, 0.5, 0.7497]]}}, "values": {"formation_energy_eV_per_atom": -0.507, "energy_above_hull_meV_per_atom": 74, "cohesive_energy_eV_per_atom": 4.03, "band_gap_eV": 0.0, "states_at_fermi_level_per_eV_per_atom": 0.23, "unenhanced_sommerfeld_coefficient_mJ_per_K2_per_mol_of_atoms": 0.55, "density_g_per_cm3": 6.77, "volume_Å3_per_atom": 24.47, "magnetic_order": "none", "dimensions_of_bonding": 3, "is_polar": true, "nearest_neighbours_Å": {"Ge–Ge": 2.78, "In–Ge": 2.9, "La–Ge": 3.17}, "neighbours": {"La": "8 Ge (4 at 3.17, 2 at 3.40 and 2 at 3.43 Å) and 4 In (2 at 3.26 and 2 at 3.57 Å) [distorted cuboctahedron]", "In": "6 Ge (2 at 2.90 and 4 at 3.04 Å) and 4 La (2 at 3.26 and 2 at 3.57 Å)", "Ge1": "2 Ge at 2.78 Å, 2 In at 2.90 Å and 4 La at 3.17 Å", "Ge2": "2 Ge at 2.78 Å, 4 In at 3.04 Å and 4 La (2 at 3.40 and 2 at 3.43 Å)"}, "lowest_mixture_of_other_formulas": [{"formula": "La6Ge11", "space_group": "P2_1/c", "share_of_atoms": 0.472, "formation_energy_eV_per_atom": -0.808, "structure_is_from": "the Materials Project"}, {"formula": "LaIn3", "space_group": "P6_3/mmc", "share_of_atoms": 0.333, "formation_energy_eV_per_atom": -0.598, "structure_is_by_analogy": true}, {"formula": "Ge", "share_of_atoms": 0.194}], "energy_above_that_mixture_meV_per_atom": 74}, "notes_on_the_results": {"notes": ["No moments survive from a start with parallel spins.", "Its electrons could fill whole bands, but these overlap the next by at least 0.74 eV."]}, "run_times": {"relaxation_and_ground_state": ["The learned potential PET-MAD, first guess at the structure, which DFT may not use (8 atoms): 17 s on 4 vCPUs (AMD EPYC).", "r²SCAN single point, 4 runs (8 atoms): from 14 s (192 k-points, light settings) to 29 s (64 k-points, spin-polarised) on 4 vCPUs (Intel Xeon), summing to 91 s.", "r²SCAN relaxation (8 atoms, 196 k-points, 5 steps): 32 s on 4 vCPUs (Intel Xeon).", "r²SCAN relaxation (8 atoms, 432 k-points, 5 steps): 10 s on 16 vCPUs (AMD EPYC).", "r²SCAN single point with band energies (8 atoms, 256 k-points, bands at 115 k-points): 45 s on 4 vCPUs (Intel Xeon).", "Together these used 15 vCPU-minutes."]}}